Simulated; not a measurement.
{"formula": "AgCrTiS4", "space_group": "P2/m", "property": "magnetic ordering temperature, exchange couplings and magnons", "method": {"name": "r²SCAN fit to collinear orders' energies, with a classical Monte Carlo", "program": "The DFT code and UppASD 6.0.2", "known_error": "On insulators in our tests, it came within a quarter of the measured ordering temperature for 8 of 17, and was mostly too high."}, "notes": ["The couplings are from the energies of collinear orders, with the relaxed crystal held. 21 runs were made, in cells of up to 42 atoms. The k-meshes have 80 to 216 points.", "The magnons are from linear spin-wave theory without anisotropy.", "The Curie–Weiss temperature is much rougher than an ordering temperature, and can have the wrong sign where couplings compete.", "A coupling's neighbours are the number of such pairs that an atom of its first site has, on average.", "With the same couplings, quantum spins S would have mean-field and Curie–Weiss temperatures (S + 1)/S times as large as these classical ones.", "For Cr, Mn, Fe and Ni, r²SCAN's couplings are about 1.2 to 2.2 times too strong (judging by Alaei et al., arXiv:2504.15764). Classical spins order too low, which partly hides that in the temperature.", "The remaining notes are on the crystal's structure and ground state.", "r²SCAN can choose the wrong magnetic order, or give one to a crystal that really has none."], "caution": "The crystal's structure or ground state is in some doubt; see the notes after the results.", "structure": {"cell": {"a": 5.983, "b": 3.485, "c": 12.71, "beta": 90.47}, "sites": [["Ag", "1a", 0, 0, 0], ["Ag", "1h", 0.5, 0.5, 0.5], ["Cr", "2m", 0.013, 0, 0.7478], ["Ti", "2n", 0.4803, 0.5, 0.7528], ["S", "2m", 0.3282, 0, 0.3531], ["S", "2m", 0.3395, 0, 0.8642], ["S", "2n", 0.1575, 0.5, 0.1484], ["S", "2n", 0.1666, 0.5, 0.6387]], "relaxed_in": "r²SCAN", "starting_structure": "a calculated one from the Materials Project"}, "values": {"neel_temperature_K": 32, "mean_field_temperature_K": 59, "curie_weiss_temperature_K": 25, "model_keeps_the_order": true, "magnon_bandwidth_meV": 21, "fastest_magnon_speed_km_per_s": 2.4, "slowest_magnon_speed_km_per_s": 1.6, "mean_spins_with_what_they_induce_μB": {"Cr": 3.0}, "chief_couplings": [{"pair": "Cr–Cr", "distance_Å": 3.48, "neighbours": 2, "spins": "parallel", "J_meV": 6.7}, {"pair": "Cr–Cr", "distance_Å": 5.98, "neighbours": 2, "spins": "opposed", "J_meV": 1.56}, {"pair": "Cr–Cr", "distance_Å": 6.41, "neighbours": 1, "spins": "opposed", "J_meV": -0.17}, {"pair": "Cr–Cr", "distance_Å": 6.92, "neighbours": 4, "spins": "opposed", "J_meV": -1.49}, {"pair": "Cr–Cr", "distance_Å": 6.97, "neighbours": 2, "spins": "parallel", "J_meV": -1.29}, {"pair": "Cr–Cr", "distance_Å": 7.2, "neighbours": 2, "spins": "opposed", "J_meV": -0.51}, {"pair": "Cr–Cr", "distance_Å": 7.3, "neighbours": 2, "spins": "opposed", "J_meV": -0.2}]}, "ground_state": {"method": "r²SCAN", "program": "dft", "energy_above_hull_meV_per_atom": 14, "magnetic_order": "antiferromagnetic"}, "notes_on_the_results": {"notes": ["They are fitted to E = −Σ J e·e over pairs of unit vectors, so a positive J favours parallel spins. There are 8 couplings, out to 7.3 Å, which take in those of longer bonds. Of the couplings, 1 is too small to tell from none, and taken as none. The fit misses the energies by 0.08 meV per spin, where those energies span 20 meV per spin.", "All of one atom's couplings add up to: Cr +15.3 meV. In such a sum each counts as positive where it favours this order. In the model, parallel spins lie 4.4 meV per spin above this order, with the structure held.", "In the model this order is stable against every small turn, so no spiral, canting or other order lies lower.", "The remaining notes are on the crystal's structure and ground state.", "Another structure of this formula, one from the Materials Project in space group I2_12_12_1, lies 10 meV per atom below the crystal.", "Without a U, the gap in r²SCAN of a compound with moments on an open d shell can be several times too narrow."]}, "run_times": {"this_property": ["r²SCAN single point, 16 runs (spin-polarised): from 86 s (14 atoms, 216 k-points) to 4.0 min (28 atoms, 120 k-points) on 4 vCPUs (Intel Xeon), summing to 38 min.", "r²SCAN single point, 5 runs (42 atoms, 80 k-points, spin-polarised): 68 s to 12 min each on 16 vCPUs (Intel Xeon), summing to 18 min.", "UppASD, classical Heisenberg Monte Carlo temperature scan with the model's ground state and spin waves (4 spins and 30 couplings per cell, supercells of some thousands of spins): 22 s on 16 vCPUs (AMD EPYC).", "Together these used 7.5 vCPU-hours."]}}